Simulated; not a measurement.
{"series": "on α-cristobalite SiO₂(101) with 4.9 single silanols per nm²: first Ge(OEt)₄ binds at O–H and loses OEt as EtOH; and in this step a molecule binds to the grafted group, whose OEt leaves with one SiMe₃", "what_changes": "the molecule", "about": "These values are gathered from the members' own records, and the series may have further members that aren't given here. A pair of members is compared in the methods that have both. The methods disagree on it if two put it in opposite orders, each by more than any stated margin, and it's otherwise too close to tell if one is within that margin. Signs are counted likewise. A percentage is null where the mean size is within the margin. Agreement between methods doesn't show that they're right.", "quantities": [{"quantity": "the barrier from the lowest earlier minimum on the surface to the saddle, in eV", "methods_and_checks": ["Plane-wave PAW DFT on slabs in VASP 6.6.1, with no zero-point terms. A learned potential proposed the structures, r²SCAN+rVV10 converged them, and any other method is a single point on those. This sort of step hasn't been checked against measurements. Where 17 of our saddles' energies from the gas were set against experiments, mostly for small molecules on silicon and metals, r²SCAN+rVV10 was off by 0.38 eV on average (70% of their mean size), and too low in 16. On the same structures the error was 0.30 eV (55%) in rev-vdW-DF2, 0.28 eV (51%) in RPBE. These checks, and any counts of repeated searches, are from calculations in our DFT code, another code. On our DFT code's structures for 81 cases, VASP's barriers and energies differed from that code's by a mean 0.016 eV in r²SCAN+rVV10 (1.4% of their mean size), by 0.009 eV or less in HSE06-D3(BJ) and RPBE (under 1%), and by 0.031 eV in rev-vdW-DF2 (3%). In the 38 quickest of 64 cases that were repeated whole, r²SCAN+rVV10's values differed by a median 0.013 eV (1%). But three of those searches ended with another path or site, and had values up to fourfold, or 1.5 eV, apart. RPBE has no dispersion term, so can put a state that dispersion binds, as it does a large adsorbed molecule, far too high. The methods' agreement is therefore also counted without it. A value “on a cluster” is a hybrid's on the slab, corrected to the named method on a cluster that is cut from it, and so isn't independent of that hybrid's."], "members": [{"member": "Se(SiMe₃)₂", "r²SCAN+rVV10": 1.17, "HSE06-D3(BJ)": 1.49, "rev-vdW-DF2": 1.12, "RPBE": 1.74, "ωB97M-V on a cluster": 1.43}, {"member": "Te(SiMe₃)₂", "r²SCAN+rVV10": 1.34, "HSE06-D3(BJ)": 1.55, "rev-vdW-DF2": 1.19, "RPBE": 1.58, "ωB97M-V on a cluster": 1.57}], "agreement": {"margin": 0.03, "all methods but RPBE and ωB97M-V on a cluster": {"on_each_member's_sign": {"agree": 2, "disagree": 0}, "on_each_pair's_order": {"agree": 1, "disagree": 0}}, "all methods": {"on_each_member's_sign": {"agree": 2, "disagree": 0}, "on_each_pair's_order": {"agree": 0, "disagree": 1}}, "HSE06-D3(BJ) against r²SCAN+rVV10": {"on_each_member's_sign": {"agree": 2, "disagree": 0}, "on_each_pair's_order": {"agree": 1, "disagree": 0}, "mean_difference": 0.265, "mean_absolute_difference_as_percent_of_the_mean_size": 21.1, "mean_absolute_difference_in_changes_between_members_as_percent_of_their_mean_size": 64.7}, "rev-vdW-DF2 against r²SCAN+rVV10": {"on_each_member's_sign": {"agree": 2, "disagree": 0}, "on_each_pair's_order": {"agree": 1, "disagree": 0}, "mean_difference": -0.1, "mean_absolute_difference_as_percent_of_the_mean_size": 8.0, "mean_absolute_difference_in_changes_between_members_as_percent_of_their_mean_size": 58.8}, "RPBE against r²SCAN+rVV10": {"on_each_member's_sign": {"agree": 2, "disagree": 0}, "on_each_pair's_order": {"agree": 0, "disagree": 1}, "mean_difference": 0.405, "mean_absolute_difference_as_percent_of_the_mean_size": 32.3, "mean_absolute_difference_in_changes_between_members_as_percent_of_their_mean_size": 194.1}, "ωB97M-V on a cluster against r²SCAN+rVV10": {"on_each_member's_sign": {"agree": 2, "disagree": 0}, "on_each_pair's_order": {"agree": 1, "disagree": 0}, "mean_difference": 0.245, "mean_absolute_difference_as_percent_of_the_mean_size": 19.5, "mean_absolute_difference_in_changes_between_members_as_percent_of_their_mean_size": 17.6}}}, {"quantity": "the largest rise on the whole way from the reactants to the products, any desorption included, in eV", "methods_and_checks": ["Plane-wave PAW DFT on slabs in VASP 6.6.1, with no zero-point terms. A learned potential proposed the structures, r²SCAN+rVV10 converged them, and any other method is a single point on those. This sort of step hasn't been checked against measurements. Where 17 of our saddles' energies from the gas were set against experiments, mostly for small molecules on silicon and metals, r²SCAN+rVV10 was off by 0.38 eV on average (70% of their mean size), and too low in 16. On the same structures the error was 0.30 eV (55%) in rev-vdW-DF2, 0.28 eV (51%) in RPBE. These checks, and any counts of repeated searches, are from calculations in our DFT code, another code. On our DFT code's structures for 81 cases, VASP's barriers and energies differed from that code's by a mean 0.016 eV in r²SCAN+rVV10 (1.4% of their mean size), by 0.009 eV or less in HSE06-D3(BJ) and RPBE (under 1%), and by 0.031 eV in rev-vdW-DF2 (3%). In the 38 quickest of 64 cases that were repeated whole, r²SCAN+rVV10's values differed by a median 0.013 eV (1%). But three of those searches ended with another path or site, and had values up to fourfold, or 1.5 eV, apart. RPBE has no dispersion term, so can put a state that dispersion binds, as it does a large adsorbed molecule, far too high. The methods' agreement is therefore also counted without it. A value “on a cluster” is a hybrid's on the slab, corrected to the named method on a cluster that is cut from it, and so isn't independent of that hybrid's."], "members": [{"member": "Se(SiMe₃)₂", "r²SCAN+rVV10": 1.17, "HSE06-D3(BJ)": 1.49, "rev-vdW-DF2": 1.12, "RPBE": 2.14, "ωB97M-V on a cluster": 1.43}, {"member": "Te(SiMe₃)₂", "r²SCAN+rVV10": 1.34, "HSE06-D3(BJ)": 1.55, "rev-vdW-DF2": 1.19, "RPBE": 2.12, "ωB97M-V on a cluster": 1.57}], "agreement": {"margin": 0.03, "all methods but RPBE and ωB97M-V on a cluster": {"on_each_member's_sign": {"agree": 2, "disagree": 0}, "on_each_pair's_order": {"agree": 1, "disagree": 0}}, "all methods": {"on_each_member's_sign": {"agree": 2, "disagree": 0}, "on_each_pair's_order": {"agree": 0, "disagree": 0, "too_close_to_tell": 1}}, "HSE06-D3(BJ) against r²SCAN+rVV10": {"on_each_member's_sign": {"agree": 2, "disagree": 0}, "on_each_pair's_order": {"agree": 1, "disagree": 0}, "mean_difference": 0.265, "mean_absolute_difference_as_percent_of_the_mean_size": 21.1, "mean_absolute_difference_in_changes_between_members_as_percent_of_their_mean_size": 64.7}, "rev-vdW-DF2 against r²SCAN+rVV10": {"on_each_member's_sign": {"agree": 2, "disagree": 0}, "on_each_pair's_order": {"agree": 1, "disagree": 0}, "mean_difference": -0.1, "mean_absolute_difference_as_percent_of_the_mean_size": 8.0, "mean_absolute_difference_in_changes_between_members_as_percent_of_their_mean_size": 58.8}, "RPBE against r²SCAN+rVV10": {"on_each_member's_sign": {"agree": 2, "disagree": 0}, "on_each_pair's_order": {"agree": 0, "disagree": 0, "too_close_to_tell": 1}, "mean_difference": 0.875, "mean_absolute_difference_as_percent_of_the_mean_size": 69.7, "mean_absolute_difference_in_changes_between_members_as_percent_of_their_mean_size": 111.8}, "ωB97M-V on a cluster against r²SCAN+rVV10": {"on_each_member's_sign": {"agree": 2, "disagree": 0}, "on_each_pair's_order": {"agree": 1, "disagree": 0}, "mean_difference": 0.245, "mean_absolute_difference_as_percent_of_the_mean_size": 19.5, "mean_absolute_difference_in_changes_between_members_as_percent_of_their_mean_size": 17.6}}}, {"quantity": "the saddle's energy from the gas, in eV", "methods_and_checks": ["Plane-wave PAW DFT on slabs in VASP 6.6.1, with no zero-point terms. A learned potential proposed the structures, r²SCAN+rVV10 converged them, and any other method is a single point on those. This sort of step hasn't been checked against measurements. Where 17 of our saddles' energies from the gas were set against experiments, mostly for small molecules on silicon and metals, r²SCAN+rVV10 was off by 0.38 eV on average (70% of their mean size), and too low in 16. On the same structures the error was 0.30 eV (55%) in rev-vdW-DF2, 0.28 eV (51%) in RPBE. These checks, and any counts of repeated searches, are from calculations in our DFT code, another code. On our DFT code's structures for 81 cases, VASP's barriers and energies differed from that code's by a mean 0.016 eV in r²SCAN+rVV10 (1.4% of their mean size), by 0.009 eV or less in HSE06-D3(BJ) and RPBE (under 1%), and by 0.031 eV in rev-vdW-DF2 (3%). In the 38 quickest of 64 cases that were repeated whole, r²SCAN+rVV10's values differed by a median 0.013 eV (1%). But three of those searches ended with another path or site, and had values up to fourfold, or 1.5 eV, apart. RPBE has no dispersion term, so can put a state that dispersion binds, as it does a large adsorbed molecule, far too high. The methods' agreement is therefore also counted without it. A value “on a cluster” is a hybrid's on the slab, corrected to the named method on a cluster that is cut from it, and so isn't independent of that hybrid's."], "members": [{"member": "Se(SiMe₃)₂", "r²SCAN+rVV10": 0.48, "HSE06-D3(BJ)": 0.63, "rev-vdW-DF2": 0.44, "RPBE": 2.14, "ωB97M-V on a cluster": 0.6}, {"member": "Te(SiMe₃)₂", "r²SCAN+rVV10": 0.66, "HSE06-D3(BJ)": 0.76, "rev-vdW-DF2": 0.56, "RPBE": 2.12, "ωB97M-V on a cluster": 0.8}], "agreement": {"margin": 0.03, "all methods but RPBE and ωB97M-V on a cluster": {"on_each_member's_sign": {"agree": 2, "disagree": 0}, "on_each_pair's_order": {"agree": 1, "disagree": 0}}, "all methods": {"on_each_member's_sign": {"agree": 2, "disagree": 0}, "on_each_pair's_order": {"agree": 0, "disagree": 0, "too_close_to_tell": 1}}, "HSE06-D3(BJ) against r²SCAN+rVV10": {"on_each_member's_sign": {"agree": 2, "disagree": 0}, "on_each_pair's_order": {"agree": 1, "disagree": 0}, "mean_difference": 0.125, "mean_absolute_difference_as_percent_of_the_mean_size": 21.9, "mean_absolute_difference_in_changes_between_members_as_percent_of_their_mean_size": 27.8}, "rev-vdW-DF2 against r²SCAN+rVV10": {"on_each_member's_sign": {"agree": 2, "disagree": 0}, "on_each_pair's_order": {"agree": 1, "disagree": 0}, "mean_difference": -0.07, "mean_absolute_difference_as_percent_of_the_mean_size": 12.3, "mean_absolute_difference_in_changes_between_members_as_percent_of_their_mean_size": 33.3}, "RPBE against r²SCAN+rVV10": {"on_each_member's_sign": {"agree": 2, "disagree": 0}, "on_each_pair's_order": {"agree": 0, "disagree": 0, "too_close_to_tell": 1}, "mean_difference": 1.56, "mean_absolute_difference_as_percent_of_the_mean_size": 273.7, "mean_absolute_difference_in_changes_between_members_as_percent_of_their_mean_size": 111.1}, "ωB97M-V on a cluster against r²SCAN+rVV10": {"on_each_member's_sign": {"agree": 2, "disagree": 0}, "on_each_pair's_order": {"agree": 1, "disagree": 0}, "mean_difference": 0.13, "mean_absolute_difference_as_percent_of_the_mean_size": 22.8, "mean_absolute_difference_in_changes_between_members_as_percent_of_their_mean_size": 11.1}}}, {"quantity": "the adsorption energy, in eV", "methods_and_checks": ["Plane-wave PAW DFT on slabs in VASP 6.6.1, with no zero-point terms. A learned potential proposed the structures, r²SCAN+rVV10 converged them, and any other method is a single point on those. This sort of step hasn't been checked against measurements. Where 17 of our saddles' energies from the gas were set against experiments, mostly for small molecules on silicon and metals, r²SCAN+rVV10 was off by 0.38 eV on average (70% of their mean size), and too low in 16. On the same structures the error was 0.30 eV (55%) in rev-vdW-DF2, 0.28 eV (51%) in RPBE. These checks, and any counts of repeated searches, are from calculations in our DFT code, another code. On our DFT code's structures for 81 cases, VASP's barriers and energies differed from that code's by a mean 0.016 eV in r²SCAN+rVV10 (1.4% of their mean size), by 0.009 eV or less in HSE06-D3(BJ) and RPBE (under 1%), and by 0.031 eV in rev-vdW-DF2 (3%). In the 38 quickest of 64 cases that were repeated whole, r²SCAN+rVV10's values differed by a median 0.013 eV (1%). But three of those searches ended with another path or site, and had values up to fourfold, or 1.5 eV, apart. RPBE has no dispersion term, so can put a state that dispersion binds, as it does a large adsorbed molecule, far too high. The methods' agreement is therefore also counted without it. A value “on a cluster” is a hybrid's on the slab, corrected to the named method on a cluster that is cut from it, and so isn't independent of that hybrid's."], "members": [{"member": "Se(SiMe₃)₂", "r²SCAN+rVV10": -0.69, "HSE06-D3(BJ)": -0.86, "rev-vdW-DF2": -0.68, "RPBE": 0.39, "ωB97M-V on a cluster": -0.83}, {"member": "Te(SiMe₃)₂", "r²SCAN+rVV10": -0.69, "HSE06-D3(BJ)": -0.79, "rev-vdW-DF2": -0.63, "RPBE": 0.54, "ωB97M-V on a cluster": -0.77}], "agreement": {"margin": 0.03, "all methods but RPBE and ωB97M-V on a cluster": {"on_each_member's_sign": {"agree": 2, "disagree": 0}, "on_each_pair's_order": {"agree": 0, "disagree": 0, "too_close_to_tell": 1}}, "all methods": {"on_each_member's_sign": {"agree": 0, "disagree": 2}, "on_each_pair's_order": {"agree": 0, "disagree": 0, "too_close_to_tell": 1}}, "HSE06-D3(BJ) against r²SCAN+rVV10": {"on_each_member's_sign": {"agree": 2, "disagree": 0}, "on_each_pair's_order": {"agree": 0, "disagree": 0, "too_close_to_tell": 1}, "mean_difference": -0.135, "mean_absolute_difference_as_percent_of_the_mean_size": 19.6, "mean_absolute_difference_in_changes_between_members_as_percent_of_their_mean_size": null}, "rev-vdW-DF2 against r²SCAN+rVV10": {"on_each_member's_sign": {"agree": 2, "disagree": 0}, "on_each_pair's_order": {"agree": 0, "disagree": 0, "too_close_to_tell": 1}, "mean_difference": 0.035, "mean_absolute_difference_as_percent_of_the_mean_size": 5.1, "mean_absolute_difference_in_changes_between_members_as_percent_of_their_mean_size": null}, "RPBE against r²SCAN+rVV10": {"on_each_member's_sign": {"agree": 0, "disagree": 2}, "on_each_pair's_order": {"agree": 0, "disagree": 0, "too_close_to_tell": 1}, "mean_difference": 1.16, "mean_absolute_difference_as_percent_of_the_mean_size": 167.4, "mean_absolute_difference_in_changes_between_members_as_percent_of_their_mean_size": null}, "ωB97M-V on a cluster against r²SCAN+rVV10": {"on_each_member's_sign": {"agree": 2, "disagree": 0}, "on_each_pair's_order": {"agree": 0, "disagree": 0, "too_close_to_tell": 1}, "mean_difference": -0.11, "mean_absolute_difference_as_percent_of_the_mean_size": 15.9, "mean_absolute_difference_in_changes_between_members_as_percent_of_their_mean_size": null}}}, {"quantity": "the reaction energy, in eV", "methods_and_checks": ["Plane-wave PAW DFT on slabs in VASP 6.6.1, with no zero-point terms. A learned potential proposed the structures, r²SCAN+rVV10 converged them, and any other method is a single point on those. This sort of step hasn't been checked against measurements. Where 17 of our saddles' energies from the gas were set against experiments, mostly for small molecules on silicon and metals, r²SCAN+rVV10 was off by 0.38 eV on average (70% of their mean size), and too low in 16. On the same structures the error was 0.30 eV (55%) in rev-vdW-DF2, 0.28 eV (51%) in RPBE. These checks, and any counts of repeated searches, are from calculations in our DFT code, another code. On our DFT code's structures for 81 cases, VASP's barriers and energies differed from that code's by a mean 0.016 eV in r²SCAN+rVV10 (1.4% of their mean size), by 0.009 eV or less in HSE06-D3(BJ) and RPBE (under 1%), and by 0.031 eV in rev-vdW-DF2 (3%). In the 38 quickest of 64 cases that were repeated whole, r²SCAN+rVV10's values differed by a median 0.013 eV (1%). But three of those searches ended with another path or site, and had values up to fourfold, or 1.5 eV, apart. RPBE has no dispersion term, so can put a state that dispersion binds, as it does a large adsorbed molecule, far too high. The methods' agreement is therefore also counted without it. A value “on a cluster” is a hybrid's on the slab, corrected to the named method on a cluster that is cut from it, and so isn't independent of that hybrid's."], "members": [{"member": "Se(SiMe₃)₂", "r²SCAN+rVV10": -0.85, "HSE06-D3(BJ)": -0.88, "rev-vdW-DF2": -0.84, "RPBE": -0.55}, {"member": "Te(SiMe₃)₂", "r²SCAN+rVV10": -0.93, "HSE06-D3(BJ)": -0.98, "rev-vdW-DF2": -0.92, "RPBE": -0.76}], "agreement": {"margin": 0.03, "all methods but RPBE": {"on_each_member's_sign": {"agree": 2, "disagree": 0}, "on_each_pair's_order": {"agree": 1, "disagree": 0}}, "all methods": {"on_each_member's_sign": {"agree": 2, "disagree": 0}, "on_each_pair's_order": {"agree": 1, "disagree": 0}}, "HSE06-D3(BJ) against r²SCAN+rVV10": {"on_each_member's_sign": {"agree": 2, "disagree": 0}, "on_each_pair's_order": {"agree": 1, "disagree": 0}, "mean_difference": -0.04, "mean_absolute_difference_as_percent_of_the_mean_size": 4.5, "mean_absolute_difference_in_changes_between_members_as_percent_of_their_mean_size": 25.0}, "rev-vdW-DF2 against r²SCAN+rVV10": {"on_each_member's_sign": {"agree": 2, "disagree": 0}, "on_each_pair's_order": {"agree": 1, "disagree": 0}, "mean_difference": 0.01, "mean_absolute_difference_as_percent_of_the_mean_size": 1.1, "mean_absolute_difference_in_changes_between_members_as_percent_of_their_mean_size": 0.0}, "RPBE against r²SCAN+rVV10": {"on_each_member's_sign": {"agree": 2, "disagree": 0}, "on_each_pair's_order": {"agree": 1, "disagree": 0}, "mean_difference": 0.235, "mean_absolute_difference_as_percent_of_the_mean_size": 26.4, "mean_absolute_difference_in_changes_between_members_as_percent_of_their_mean_size": 162.5}}}]}